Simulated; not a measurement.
{"formula": "Cs4Au2O", "space_group": "C2/m", "property": "band gap", "method": {"name": "HSE06, without phonons or spin–orbit coupling, but for the values that name the coupling", "program": "dft", "known_error": "In our tests on 150 semiconductors to which it gave 1 to 4 eV, HSE06 missed the measured gap by 0.3 eV on average, and was up to about 1 eV too narrow in ionic ones."}, "notes": ["The change that spin–orbit coupling makes to the gap is from HSE06 made self-consistent with it.", "Coordinates of k are in the reciprocal axes of the conventional cell."], "structure": {"cell": {"a": 13.925, "b": 4.473, "c": 9.512, "beta": 115.53}, "sites": [["Cs", "4i", 0.0606, 0, 0.3273], ["Cs", "4i", 0.3536, 0, 0.9532], ["Au", "4i", 0.3493, 0, 0.3375], ["O", "2a", 0, 0, 0]], "relaxed_in": "r²SCAN", "starting_structure": "a calculated one from the Alexandria database"}, "values": {"band_gap_eV": 1.69, "gap_type": "indirect", "valence_top_at": "zone-boundary point k = (0.5, 0.5, 0)", "conduction_bottom_at": "zone-boundary point k = (1, 0, −0.5)", "least_direct_gap_eV": 1.86, "least_direct_gap_at": "zone-boundary point k = (1, 0, −0.5)", "band_gap_with_spin_orbit_eV": 1.66, "least_direct_gap_with_spin_orbit_eV": 1.83}, "ground_state": {"method": "r²SCAN", "program": "dft", "energy_above_hull_meV_per_atom": 38, "band_gap_eV": 0.98, "band_gap_with_spin_orbit_eV": 0.94, "magnetic_order": "none"}, "run_times": {"this_property": ["HSE06 single point with band energies, 2 runs (7 atoms): 14 s (24 k-points, bands at 2 k-points) and 23 s (54 k-points, bands at 5 k-points) on 16 vCPUs (Intel Xeon).", "HSE06+SOC single point with band energies (7 atoms, 24 k-points, bands at 2 k-points): 69 s on 16 vCPUs (Intel Xeon).", "Together these used 28 vCPU-minutes."]}}